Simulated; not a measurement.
{"formula": "C15H9F5N2O2", "space_group": "P-1", "property": "effective masses", "method": {"name": "r²SCAN+rVV10 without spin–orbit coupling or phonons, as the bare bands' conductivity masses, averaged over each edge's carriers at 300 K", "program": "The DFT code and BoltzTraP2 26.3.1"}, "notes": ["A carrier's mass is the harmonic mean over directions.", "The distance to the next band is the least at one k-point, among the states within 0.1 eV of the edge.", "A density-of-states mass gives the effective density of states at 300 K, and can lie under the conductivity mass where a band isn't parabolic.", "Values are capped at 50 mₑ. A heavier mass is only rough, and the interpolation's noise can make it far too light.", "Coordinates of k are in the reciprocal axes of the conventional cell.", "The remaining notes are on the crystal's structure and ground state.", "In a crystal of molecules, the gap in r²SCAN+rVV10 was typically 35 to 45% narrower than by G₀W₀ in our tests."], "structure": {"cell": {"a": 6.002, "b": 6.95, "c": 15.426, "alpha": 93.54, "beta": 96.28, "gamma": 92.44}, "sites": [["C", "2i", 0.0328, 0.2449, 0.3035], ["C", "2i", 0.0409, 0.7574, 0.3617], ["C", "2i", 0.0582, 0.2507, 0.2147], ["C", "2i", 0.0643, 0.7628, 0.2732], ["C", "2i", 0.1263, 0.8252, 0.8538], ["C", "2i", 0.2016, 0.3089, 0.3685], ["C", "2i", 0.1879, 0.7609, 0.0873], ["C", "2i", 0.2203, 0.808, 0.4252], ["C", "2i", 0.2663, 0.3227, 0.1952], ["C", "2i", 0.2725, 0.8196, 0.2481], ["C", "2i", 0.2866, 0.8119, 0.0043], ["C", "2i", 0.4054, 0.3806, 0.3466], ["C", "2i", 0.4274, 0.8631, 0.3993], ["C", "2i", 0.4368, 0.3882, 0.2592], ["C", "2i", 0.454, 0.8687, 0.3114], ["H", "2i", 0.076, 0.274, 0.7758], ["H", "2i", 0.048, 0.6132, 0.9342], ["H", "2i", 0.1205, 0.288, 0.6189], ["H", "2i", 0.1991, 0.8022, 0.4938], ["H", "2i", 0.3072, 0.9686, 0.0029], ["H", "2i", 0.3856, 0.089, 0.7095], ["H", "2i", 0.4545, 0.7546, 0.0052], ["H", "2i", 0.4619, 0.9064, 0.1528], ["H", "2i", 0.4295, 0.1006, 0.5524], ["O", "2i", 0.0133, 0.6613, 0.085], ["O", "2i", 0.2538, 0.9622, 0.841], ["N", "2i", 0.1383, 0.7384, 0.9291], ["N", "2i", 0.3135, 0.8353, 0.1606], ["F", "2i", 0.1599, 0.8177, 0.6703], ["F", "2i", 0.1674, 0.3058, 0.4522], ["F", "2i", 0.3124, 0.329, 0.1123], ["F", "2i", 0.3706, 0.5382, 0.7632], ["F", "2i", 0.4325, 0.5586, 0.5914]], "relaxed_in": "r²SCAN+rVV10", "starting_structure": "a measured one from the Crystallography Open Database"}, "values": {"electron_mass_mₑ": 9.5, "electron_masses_by_direction_mₑ": {"along a": 3.2, "at 9° from the normal to the ab plane": "over 50", "at 9° from b": "over 50"}, "electron_density_of_states_mass_mₑ": 12, "effective_density_of_conduction_states_at_300_K_per_cm3": 1.1e+21, "conduction_bottom_at": "zone-boundary point k = (0.5, −0.5, 0)", "distance_to_the_next_conduction_band_eV": 0.0, "hole_mass_mₑ": 26, "hole_masses_by_direction_mₑ": {"at 9° from the normal to the ab plane": 10, "at 17° from the normal to the bc plane": "over 50", "at 18° from b": "over 50"}, "hole_density_of_states_mass_mₑ": 15, "effective_density_of_valence_states_at_300_K_per_cm3": 1.5e+21, "valence_top_at": "Γ", "distance_to_the_next_valence_band_eV": 0.0}, "ground_state": {"method": "r²SCAN+rVV10", "program": "dft", "energy_above_hull_meV_per_atom": 313, "magnetic_order": "none"}, "notes_on_the_results": {"notes": ["Electrons, whose edge lies at the zone-boundary point k = (0.5, −0.5, 0): 3.21 mₑ along a, 350 at 9° from the normal to the ab plane and 680 at 9° from b, with a harmonic mean of 9.50. Their density-of-states mass, with all bands and valleys, is 12.2 mₑ. At the edge's own wavevector, the next band lies 0.01 eV higher. Among the states within 0.1 eV of the edge, that vertical distance falls to zero.", "Holes, whose edge lies at Γ: 10.0 mₑ at 9° from the normal to the ab plane, 100 at 17° from the normal to the bc plane and 130 at 18° from b, with a harmonic mean of 25.5. Their density-of-states mass, with all bands and valleys, is 15.1 mₑ. At the edge's own wavevector, the next band lies 0.11 eV lower. Among the states within 0.1 eV of the edge, that vertical distance falls to zero.", "The remaining notes are on the crystal's structure and ground state.", "Its volume ends 8% smaller than in the measured structure from which it began. The calculation leaves out thermal and zero-point expansion."], "on_the_method": {"known_error": "We have no test on crystals of molecules or on bands as narrow as its electrons' and holes', whose masses depend strongly on the functional, and whose real carriers often hop as small polarons."}}, "run_times": {"this_property": ["r²SCAN+rVV10 single point with band energies, 6 runs (66 atoms, 16 k-points): from 6 s (bands at 1 k-point) to 1.8 min (bands at 320 k-points) on 16 vCPUs, summing to 4.3 min.", "BoltzTraP2, band interpolation and Boltzmann transport (66 atoms, 4 bands, 359 irreducible k-points): 3 s on 4 vCPUs (Intel Xeon).", "Together these used 69 vCPU-minutes."]}}